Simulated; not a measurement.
{"formula": "Rb2CoO3", "space_group": "Cmce", "property": "electric field gradients and quadrupole couplings", "method": {"name": "r²SCAN+U (U = 2.3 eV on Co)", "program": "dft", "known_error": "In our tests on 74 crystals, none a known magnet or with a U, 83 quadrupole couplings lay typically 10% from the measured ones, but small ones can be far off, and in four salts with nearly degenerate d orbitals Fe's Mössbauer splittings were mostly 1.6 to 3 times too large."}, "notes": ["The gradients are for atoms at rest. Vzz is the tensor's principal value of largest size. A coupling is the size of eQVzz/h, for the isotope's tabulated quadrupole moment Q (Stone, IAEA, INDC(NDS)-0833, 2021). A site's number counts its element's sites in the structure's order.", "The gradients are those of the magnetic state, whose order, uneven filling of the orbitals or slight distortion can give a site a gradient or an asymmetry that the structure's symmetry forbids. Where it makes a site's atoms differ, the largest is given. An NQR line leaves out the hyperfine field of that order, which would split it.", "The remaining notes are on the crystal's structure and ground state.", "In our tests on oxides, the gap in r²SCAN with a U missed measured ones by 0.5 eV on average, and was about as often too wide as too narrow.", "r²SCAN+U can choose the wrong magnetic order, or give one to a crystal that really has none."], "caution": "Some of these results are doubtful; see the notes after them.", "values": {"sites": {"Rb1": {"Vzz_1e21_V_per_m2": 2.51, "asymmetry": 0.41, "isotope": "87Rb", "quadrupole_coupling_size_MHz": 8.12, "highest_NQR_line_MHz": 4.17}, "Rb2": {"Vzz_1e21_V_per_m2": 3.69, "asymmetry": 0.96, "isotope": "87Rb", "quadrupole_coupling_size_MHz": 11.9, "highest_NQR_line_MHz": 6.81}, "Co": {"Vzz_1e21_V_per_m2": -7.89, "asymmetry": 0.53, "Vzz_axis": "at 32° to its shortest bond (to O)", "isotope": "59Co", "quadrupole_coupling_size_MHz": 80.1, "highest_NQR_line_MHz": 16.7}, "O1": {"Vzz_1e21_V_per_m2": 8.08, "asymmetry": 0.16, "isotope": "17O", "quadrupole_coupling_size_MHz": 5.0, "highest_NQR_line_MHz": 1.49}, "O2": {"Vzz_1e21_V_per_m2": -3.15, "asymmetry": 0.54, "isotope": "17O", "quadrupole_coupling_size_MHz": 1.95, "highest_NQR_line_MHz": 0.556}, "O3": {"Vzz_1e21_V_per_m2": -3.07, "asymmetry": 0.73, "isotope": "17O", "quadrupole_coupling_size_MHz": 1.9, "highest_NQR_line_MHz": 0.526}}}, "structure": {"cell": {"a": 5.846, "b": 11.825, "c": 13.163}, "sites": [["Rb", "8f", 0, 0.0587, 0.1405], ["Rb", "8f", 0, 0.1363, 0.5751], ["Co", "8f", 0, 0.2432, 0.3293], ["O", "8e", 0.25, 0.2733, 0.25], ["O", "8f", 0, 0.0988, 0.3606], ["O", "8f", 0, 0.1682, 0.9356]], "relaxed_in": "r²SCAN+U (U = 2.3 eV on Co)", "starting_structure": "a calculated one from the Materials Cloud three-dimensional crystals database, as copied in the data set Massive Atomic Diversity"}, "ground_state": {"method": "r²SCAN+U", "program": "dft", "energy_above_hull_meV_per_atom": 0, "magnetic_order": "antiferromagnetic"}, "notes_on_the_results": {"notes": ["By Löwdin's projections, Co's d orbitals hold 6.93 electrons, and dxy + dx²−y² − (dxz + dyz)/2 − dz² is −0.11, with z along the axis of Vzz. These counts move charge from anions to cations, so they compare only between sites with like neighbours, and to about 0.03 electron. A positive imbalance makes Vzz more positive, but uneven p orbitals, which aren't counted, often outweigh it.", "Where the asymmetry is near 1, Vzz's sign and axis say little."]}, "run_times": {"this_property": ["r²SCAN+U single point with electric field gradients (48 atoms, 60 k-points, spin-polarised): 2.5 min on 16 vCPUs (AMD EPYC).", "r²SCAN+U single point (48 atoms, 60 k-points, spin-polarised): 2.6 min on 16 vCPUs (AMD EPYC).", "Together these used 82 vCPU-minutes."]}}